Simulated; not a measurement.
{"formula": "BaMgGe", "space_group": "P6_3/mmc", "property": "effective masses", "method": {"name": "r²SCAN without spin–orbit coupling or phonons, as the bare bands' conductivity masses, averaged over each edge's carriers at 300 K", "program": "The DFT code and BoltzTraP2 26.3.1", "known_error": "In our tests against HSE06 with spin–orbit coupling, r²SCAN's mean masses were 8% off for the electrons of 12 semiconductors and 13% off for the holes of nine, which were mostly too light."}, "notes": ["A carrier's mass is the harmonic mean over directions.", "The distance to the next band is the least at one k-point, among the states within 0.1 eV of the edge.", "Spin–orbit coupling splits a degenerate valence top, and can make the holes' density-of-states mass lighter."], "caution": "Some of these results are doubtful; see the notes after them.", "values": {"electron_mass_mₑ": 0.25, "electron_masses_by_direction_mₑ": {"in the ab plane": 0.18, "along c": 0.92}, "electron_density_of_states_mass_mₑ": 0.87, "effective_density_of_conduction_states_at_300_K_per_cm3": 2e+19, "conduction_bottom_at": "M", "distance_to_the_next_conduction_band_eV": 0.02, "hole_mass_mₑ": 0.29, "hole_masses_by_direction_mₑ": {"in the ab plane": 0.22, "along c": 0.65}, "hole_density_of_states_mass_mₑ": 0.48, "effective_density_of_valence_states_at_300_K_per_cm3": 8.2e+18, "valence_top_at": "Γ", "distance_to_the_next_valence_band_eV": 0.0}, "structure": {"cell": {"a": 4.722, "c": 9.612}, "sites": [["Ba", "2a", 0, 0, 0], ["Mg", "2c", "1/3", "2/3", 0.25], ["Ge", "2d", "1/3", "2/3", 0.75]], "relaxed_in": "r²SCAN", "starting_structure": "a calculated one from the Alexandria database"}, "ground_state": {"method": "r²SCAN", "program": "dft", "energy_above_hull_meV_per_atom": 89, "magnetic_order": "none"}, "notes_on_the_results": {"notes": ["Two bands meet at the valence top, to within 5 meV.", "HSE06 puts the conduction bottom at Γ, so the electrons' masses may differ from these.", "Spin–orbit coupling may invert these bands, which would make these masses false.", "The remaining notes are on the crystal's structure and ground state.", "The crystal lies 89 meV per atom above another structure of this formula, a measured one (COD 9008328) in space group P4/nmm.", "In r²SCAN, a gap as narrow as this crystal's is often half the real one, or less."]}, "run_times": {"this_property": ["r²SCAN single point with band energies, 2 runs (6 atoms, 196 k-points): 8 s (bands at 36 k-points) and 8 s (bands at 118 k-points) on 4 vCPUs (Intel Xeon).", "r²SCAN single point with band energies, 4 runs (6 atoms, 196 k-points): from 3 s to 6 s (both of those: bands at 320 k-points) on 16 vCPUs, summing to 17 s.", "BoltzTraP2, band interpolation and Boltzmann transport (6 atoms, 6 bands, 562 irreducible k-points): 31 s on 4 vCPUs (AMD EPYC).", "Together these used 7.7 vCPU-minutes."]}}